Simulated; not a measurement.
{"material": "amorphous SiO₂/largely crystalline HfO₂ with an oxide layer of 50% Na and 50% Zr", "family": "dipole layers between amorphous silica and largely crystalline hafnia", "design": {"dopant": "Zr", "codopant": "Na", "share": 50}, "added_cations_1e14_per_cm2": {"Na": 3.63, "Zr": 3.63}, "method": "Learned potentials made this structure. NEP89 quenched the two films, and PET-MAD relaxed them, and then, with every mass set to 25 u, melted the middle of the stack at 5000 K, held it at 3200 K for 4.5 ps, cooled it to 1400 K in 9 ps and then to 100 K, and relaxed it. r²SCAN in our DFT code at 500 eV (PAW, Γ point, dipole correction) then relaxed it for up to 12 steps, towards 0.12 eV/Å. Atoms tagged 0 stayed where the potentials put them, and those tagged 2 moved as one body. The undoped stacks' and crystalline oxides' values were calculated beforehand in our DFT code, with the same PAW files. A threshold shift is the vacuum step of a blank, which is the same stack with a layer of HfO₂, less this stack's.", "check_against_measurements": {"summary": "This method missed its check against measured shifts twice. At first, against the stack with no layer, only three of La, Al, Y, Mg and Sc had the right sign, where four were asked. The blank was brought in after that, and Ti, Ta, Sr and three lanthanides were tried, the last with Y standing in for them in the melt. Differences between layers were then 0.32 V off (root mean square), where 0.25 was allowed and predicting no change gives 0.44. Against the blank, ten of the 11 shifts were too negative, and two of the three measured as positive weren't reproduced. The most negative shift was about twice the largest reported for it, and for the four new elements with negative measured shifts, differences were no better than predicting none. So the check supports a large change's direction, and not its size. Most measured doses are unknown, and two values are inferred from abstracts. The other elements, and the gap, thickness and energy, are unchecked.", "properties": {"threshold shift": {"bar": "missed, with differences between layers 0.32 V off, where 0.25 was allowed and predicting no change gives 0.44, and two of three measured positive shifts not reproduced", "least_change_taken_as_resolved": "0.75 V"}}}, "limits": "There is no silicon channel, gate metal or fixed charge, and the layer was put at the interface by hand. The potentials have no explicit long-range electrostatics. PET-MAD's energies favour large dipoles more than r²SCAN's do, so it probably exaggerates differences between layers. The slab's free faces can set its gap. The melt's height is fixed by an assumed volume for each oxide, which the added thickness mostly repeats.", "zero_of_the_shifts": "The blank only adds HfO₂ to HfO₂, which should shift nothing, yet its vacuum step lies 0.26 ± 0.05 V from that of the stack with no layer, for an unknown cause. So the zero of these shifts is unsure by about that much, and those from the blank were mostly more negative than the measured ones.", "cells": 127, "threshold_shift_V": {"mean": -0.966, "standard_error": 0.083}, "added_thickness_angstrom": {"mean": 2.12, "standard_error": 0.023}, "slab_gap_r2SCAN_plus_HSE06_opening_eV": {"mean": 4.829, "standard_error": 0.056}, "energy_per_cation_from_crystalline_oxide_eV": {"mean": -0.503, "standard_error": 0.032}, "single_cells_shifts_V": [-0.27, -3.54, -1.58, -0.69, -0.84, -0.3, -1.14, -2.44, -1.64, -0.03, -1.19, -1.83, -0.45, -1.04, -0.84, 0.57, -1.02, -0.74, -1.35, 0.23, -0.87, -2.06, -0.29, -0.75, 0.31, -0.17, -0.03, -1.42, -1.05, -0.84, -1.73, -2.16, 0.12, 0.75, -0.53, -1.81, -0.08, -0.53, -0.82, -0.16, 0.24, -0.9, -1.57, -1.7, -0.57, -0.31, -0.49, -1.95, 0.66, -0.65, 0.49, -1.17, -1.52, -2.74, -1.2, -1.23, -0.89, -0.7, -0.9, -0.97, -2.39, -1.42, -0.04, -2.48, -0.67, -0.08, -2.32, -1.56, -0.91, -1.88, -0.06, -0.59, -0.89, -1.65, -1.53, -0.8, -2.7, -2.38, -0.52, -1.98, 1.13, -1.46, -0.62, -0.18, -0.08, -1.81, -1.28, -1.56, 0.08, -1.04, -1.82, -0.44, -0.52, -0.79, 0.87, -0.22, 0.12, -1.67, -1.76, -1.25, -4.08, -0.03, -0.95, -0.33, -0.35, -1.04, -0.6, -0.47, -0.57, -1.71, -2.78, -1.24, -0.5, 0.14, -0.78, -2.46, -1.97, -1.78, 0.29, -0.07, -3.18, 0.07, -0.86, -1.4, -2.21, -0.4, 0.04], "report": "Means over 127 cells, each ± its standard error. Learned potentials melted, quenched and relaxed them, and r²SCAN relaxed their middles further.\nLeft out: 1 because an atom of the melt reached an outer face.\nThreshold shift from the blank: −0.97 ± 0.08 V. Single cells scatter by 0.93 V, with quartiles of −1.58, −0.86 and −0.31 V.\nThat is a dipole of −0.35 ± 0.03 D for each added cation, counted positive where the hafnia's side is positive.\nFrom the stack with no layer, the shift would be −0.70 ± 0.09 V. The check against measurements didn't settle which zero is better.\nFormal ionic charges on the same atoms, with no electronic screening, would give −1.43 ± 0.32 V from the blank.\nIn 4 of the cells, HSE06 at fixed atoms moves the shift by −0.04 ± 0.02 V. That isn't included.\nNo measured shift was compared for Na.\nNo measured shift was compared for Zr.\nNa: effective coordination number 4.2, with Na–O bonds of 2.39 Å. Of its oxygens, 58% also bind Si and 48% Hf. Its depths have a standard deviation of 2.4 Å.\nZr: effective coordination number 5.0, with Zr–O bonds of 2.06 Å. Of its oxygens, 35% also bind Si and 63% Hf. Its depths have a standard deviation of 1.7 Å.\nAgainst the stack with no layer, Si–O–Si bridges change by −1.0 ± 0.2 a cell, and oxygens on just one Si by +2.2 ± 0.3. Against the blank, whose HfO₂ itself opens about two bridges, they change by +1.1 ± 0.2 and −1.9 ± 0.4.\nThickness added to the stack with no layer: +2.12 ± 0.02 Å. The melt was held 2.13 Å taller, by an assumed 29.4 Å³ for each added cation with its oxygen, so this thickness mostly repeats an input.\nGap of the whole slab: 4.83 ± 0.06 eV, against 5.09 in the blank. It is r²SCAN's mean of 3.78 eV, plus the 1.05 eV that HSE06 adds in 4 of the cells.\nIn r²SCAN the highest filled state lies 94% on O, with 37% in the two unmelted outer layers. In r²SCAN the lowest empty state lies 48% on O, 29% on Hf, 13% on Zr, 8% on Si, with 51% in the two unmelted outer layers. A state's shares are as our DFT code divides it among the atoms, and another division would give other shares.\nEnergy to take in a cation from Na₂O (space group 225, relaxed in r²SCAN in VASP) and ZrO₂ (space group 14, relaxed in r²SCAN in VASP): −0.50 ± 0.03 eV. It includes what the fast quench leaves in the glass.\nr²SCAN's root mean square force on the melted atoms was 0.24 eV/Å before it relaxed them. The largest force left in a cell has a median of 0.10 eV/Å, and is at most 1.17.", "run_times": ["melt and quench of 2 cells with the learned potential PET-MAD, 64 runs (162 atoms): 2,088 to 6,656 s each on 4 vCPUs (AMD EPYC, Intel Xeon).", "r²SCAN relaxation in our DFT code, 127 runs (162 atoms): 109 to 982 s each on 16 vCPUs (AMD EPYC, Intel Xeon).", "HSE06 single point in our DFT code, 4 runs (162 atoms): 477 to 1,001 s each on 16 vCPUs (AMD EPYC, Intel Xeon)."]}